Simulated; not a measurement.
{"formula": "Cr3B7O13Cl", "space_group": "F-43c", "property": "infrared spectrum", "method": {"name": "r²SCAN+U (U = 1 eV on Cr), from the harmonic vibrations at Γ and the Born charges, with those charges from Berry phases, and with the electronic permittivity in HSE06", "program": "dft", "known_error": "In our tests of r²SCAN on 200 measured infrared and Raman lines of 41 crystals, half of the frequencies were within 1.6% and nine in ten within 7%, soft ones worst, but no intensity was compared with a measurement; none of those tests was on a magnet."}, "notes": ["In our tests HSE06's electronic permittivity was 5% below the measured one in MnO, and 7 to 25% below PBEsol+U's in four oxides.", "By symmetry, the optical modes are 4A1 + 10E, seen in Raman spectra alone; 19T2, seen in both Raman and infrared spectra; and 6A2 + 18T1, seen in neither.", "Only a few kinds of bond are examined in naming a mode's motion, so it may also stretch others.", "The magnetic order has less symmetry than the atoms, and the modes are averaged over its domains, so any splitting that it causes is left out.", "The lines are at their harmonic, transverse frequencies. Stability away from Γ wasn't calculated. Intensities are areas, averaged over directions and for a mole of the formula as it's written. A relative one has the largest as 100, and is null where symmetry forbids the line. Only the main shares of the kinetic energy are given.", "The remaining notes are on the crystal's structure and ground state.", "In our tests on oxides, the gap in r²SCAN with a U missed measured ones by 0.5 eV on average, and was about as often too wide as too narrow.", "r²SCAN+U can choose the wrong magnetic order, or give one to a crystal that really has none."], "caution": "The crystal's structure or ground state is in some doubt; see the notes after the results.", "values": {"infrared_active_lines": 19, "strongest_line_cm-1": 971, "its_intensity_km_per_mol": 10047, "total_intensity_km_per_mol": 21332, "highest_polar_longitudinal_frequency_cm-1": 1261, "lines": [{"frequency_cm-1": 54, "symmetry": "T2", "relative_intensity": 3, "raman_active": true, "kinetic_energy": "Cr 57%, Cl 41%"}, {"frequency_cm-1": 84, "symmetry": "E", "relative_intensity": null, "raman_active": true, "kinetic_energy": "Cr 97%"}, {"frequency_cm-1": 115, "symmetry": "T1", "relative_intensity": null, "raman_active": false, "kinetic_energy": "Cl 98%"}, {"frequency_cm-1": 132, "symmetry": "T2", "relative_intensity": 0, "raman_active": true, "kinetic_energy": "Cl 51%, Cr 37%"}, {"frequency_cm-1": 159, "symmetry": "A2", "relative_intensity": null, "raman_active": false, "kinetic_energy": "Cr 99%"}, {"frequency_cm-1": 192, "symmetry": "T2", "relative_intensity": 1, "raman_active": true, "kinetic_energy": "O 76%, B 20%"}, {"frequency_cm-1": 200, "symmetry": "T1", "relative_intensity": null, "raman_active": false, "kinetic_energy": "Cr 58%, O 25%, B 15%"}, {"frequency_cm-1": 221, "symmetry": "T1", "relative_intensity": null, "raman_active": false, "kinetic_energy": "O 42%, Cr 40%, B 17%"}, {"frequency_cm-1": 242, "symmetry": "E", "relative_intensity": null, "raman_active": true, "kinetic_energy": "O 82%, B 16%"}, {"frequency_cm-1": 252, "symmetry": "T2", "relative_intensity": 4, "raman_active": true, "kinetic_energy": "Cr 73%, O 20%"}, {"frequency_cm-1": 281, "symmetry": "T2", "relative_intensity": 14, "raman_active": true, "kinetic_energy": "Cr 46%, O 37%, B 18%"}, {"frequency_cm-1": 282, "symmetry": "T1", "relative_intensity": null, "raman_active": false, "kinetic_energy": "Cr 51%, O 41%"}, {"frequency_cm-1": 317, "symmetry": "T2", "relative_intensity": 0, "raman_active": true, "kinetic_energy": "O 58%, Cr 23%, B 19%"}, {"frequency_cm-1": 344, "symmetry": "T1", "relative_intensity": null, "raman_active": false, "kinetic_energy": "O 86%"}, {"frequency_cm-1": 357, "symmetry": "T1", "relative_intensity": null, "raman_active": false, "kinetic_energy": "O 73%, Cr 22%"}, {"frequency_cm-1": 372, "symmetry": "A1", "relative_intensity": null, "raman_active": true, "kinetic_energy": "O 93%"}, {"frequency_cm-1": 376, "symmetry": "T2", "relative_intensity": 0, "raman_active": true, "kinetic_energy": "O 72%, B 25%"}, {"frequency_cm-1": 386, "symmetry": "A2", "relative_intensity": null, "raman_active": false, "kinetic_energy": "O 84%"}, {"frequency_cm-1": 405, "symmetry": "T1", "relative_intensity": null, "raman_active": false, "kinetic_energy": "O 63%, B 32%"}, {"frequency_cm-1": 421, "symmetry": "E", "relative_intensity": null, "raman_active": true, "kinetic_energy": "O 91%"}, {"frequency_cm-1": 459, "symmetry": "T2", "relative_intensity": 7, "raman_active": true, "kinetic_energy": "O 77%"}, {"frequency_cm-1": 465, "symmetry": "E", "relative_intensity": null, "raman_active": true, "kinetic_energy": "O 82%, B 18%"}, {"frequency_cm-1": 479, "symmetry": "T1", "relative_intensity": null, "raman_active": false, "kinetic_energy": "O 68%, B 25%"}, {"frequency_cm-1": 505, "symmetry": "T2", "relative_intensity": 9, "raman_active": true, "kinetic_energy": "O 66%, B 31%"}, {"frequency_cm-1": 517, "symmetry": "T1", "relative_intensity": null, "raman_active": false, "kinetic_energy": "O 73%, B 27%"}, {"frequency_cm-1": 568, "symmetry": "T1", "relative_intensity": null, "raman_active": false, "kinetic_energy": "O 70%, B 26%"}, {"frequency_cm-1": 586, "symmetry": "T2", "relative_intensity": 0, "raman_active": true, "kinetic_energy": "O 84%"}, {"frequency_cm-1": 613, "symmetry": "T1", "relative_intensity": null, "raman_active": false, "kinetic_energy": "O 65%, B 30%"}, {"frequency_cm-1": 625, "symmetry": "T2", "relative_intensity": 2, "raman_active": true, "kinetic_energy": "O 72%, B 25%"}, {"frequency_cm-1": 631, "symmetry": "E", "relative_intensity": null, "raman_active": true, "kinetic_energy": "O 78%, B 22%"}, {"frequency_cm-1": 639, "symmetry": "A2", "relative_intensity": null, "raman_active": false, "kinetic_energy": "O 75%, B 25%"}, {"frequency_cm-1": 646, "symmetry": "A1", "relative_intensity": null, "raman_active": true, "kinetic_energy": "O 67%, B 33%"}, {"frequency_cm-1": 682, "symmetry": "T1", "relative_intensity": null, "raman_active": false, "kinetic_energy": "O 81%, B 19%"}, {"frequency_cm-1": 685, "symmetry": "T2", "relative_intensity": 0, "raman_active": true, "kinetic_energy": "O 73%, B 27%"}, {"frequency_cm-1": 722, "symmetry": "A2", "relative_intensity": null, "raman_active": false, "kinetic_energy": "O 73%, B 27%"}, {"frequency_cm-1": 774, "symmetry": "E", "relative_intensity": null, "raman_active": true, "kinetic_energy": "O 95%"}, {"frequency_cm-1": 814, "symmetry": "T2", "relative_intensity": 0, "raman_active": true, "kinetic_energy": "O 88%"}, {"frequency_cm-1": 824, "symmetry": "T1", "relative_intensity": null, "raman_active": false, "kinetic_energy": "O 86%"}, {"frequency_cm-1": 878, "symmetry": "E", "relative_intensity": null, "raman_active": true, "kinetic_energy": "O 91%"}, {"frequency_cm-1": 883, "symmetry": "T2", "relative_intensity": 16, "raman_active": true, "kinetic_energy": "O 76%, B 23%"}, {"frequency_cm-1": 897, "symmetry": "A1", "relative_intensity": null, "raman_active": true, "kinetic_energy": "O 77%, B 23%"}, {"frequency_cm-1": 943, "symmetry": "A2", "relative_intensity": null, "raman_active": false, "kinetic_energy": "B 75%, O 25%", "motion": "stretches B–O"}, {"frequency_cm-1": 960, "symmetry": "T1", "relative_intensity": null, "raman_active": false, "kinetic_energy": "O 93%", "motion": "stretches B–O"}, {"frequency_cm-1": 963, "symmetry": "T2", "relative_intensity": 6, "raman_active": true, "kinetic_energy": "B 64%, O 36%", "motion": "stretches B–O"}, {"frequency_cm-1": 968, "symmetry": "T1", "relative_intensity": null, "raman_active": false, "kinetic_energy": "B 55%, O 45%", "motion": "stretches B–O"}, {"frequency_cm-1": 971, "symmetry": "T2", "relative_intensity": 100, "raman_active": true, "kinetic_energy": "B 66%, O 34%", "motion": "stretches B–O"}, {"frequency_cm-1": 982, "symmetry": "E", "relative_intensity": null, "raman_active": true, "kinetic_energy": "B 61%, O 39%", "motion": "stretches B–O"}, {"frequency_cm-1": 1057, "symmetry": "T2", "relative_intensity": 11, "raman_active": true, "kinetic_energy": "B 63%, O 36%", "motion": "stretches B–O"}, {"frequency_cm-1": 1061, "symmetry": "A1", "relative_intensity": null, "raman_active": true, "kinetic_energy": "O 63%, B 37%", "motion": "stretches B–O"}, {"frequency_cm-1": 1066, "symmetry": "T1", "relative_intensity": null, "raman_active": false, "kinetic_energy": "B 62%, O 37%", "motion": "stretches B–O"}, {"frequency_cm-1": 1093, "symmetry": "T2", "relative_intensity": 0, "raman_active": true, "kinetic_energy": "B 77%, O 23%", "motion": "stretches B–O"}, {"frequency_cm-1": 1146, "symmetry": "T1", "relative_intensity": null, "raman_active": false, "kinetic_energy": "B 76%, O 24%", "motion": "stretches B–O"}, {"frequency_cm-1": 1157, "symmetry": "E", "relative_intensity": null, "raman_active": true, "kinetic_energy": "B 93%", "motion": "stretches B–O"}, {"frequency_cm-1": 1180, "symmetry": "T2", "relative_intensity": 36, "raman_active": true, "kinetic_energy": "B 80%, O 20%", "motion": "stretches B–O"}, {"frequency_cm-1": 1186, "symmetry": "A2", "relative_intensity": null, "raman_active": false, "kinetic_energy": "B 58%, O 42%", "motion": "stretches B–O"}, {"frequency_cm-1": 1232, "symmetry": "E", "relative_intensity": null, "raman_active": true, "kinetic_energy": "B 67%, O 33%", "motion": "stretches B–O"}, {"frequency_cm-1": 1249, "symmetry": "T1", "relative_intensity": null, "raman_active": false, "kinetic_energy": "B 74%, O 26%", "motion": "stretches B–O"}]}, "structure": {"cell": {"a": 12.114}, "sites": [["Cr", "24c", 0, 0.25, 0.25], ["B", "24d", 0.25, 0, 0], ["B", "32e", 0.08, 0.08, 0.08], ["O", "8a", 0, 0, 0], ["O", "96h", 0.0189, 0.0966, 0.1797], ["Cl", "8b", 0.25, 0.25, 0.25]], "relaxed_in": "r²SCAN+U (U = 1 eV on Cr)", "starting_structure": "a measured one from the Crystallography Open Database"}, "ground_state": {"method": "r²SCAN+U", "program": "dft", "energy_above_hull_meV_per_atom": 0, "magnetic_order": "antiferromagnetic"}, "notes_on_the_results": {"notes": ["The Born charges, as means over directions and each element's atoms, are 2.29 for Cr, 2.53 for B, −1.78 for O and −1.42 for Cl. A line's dipole needn't follow from the mean Born charges, since their principal values run from −2.26 to −1.03 for O. A flat surface's strongest phonon polariton, at which the permittivity is −1, lies at 1232 cm⁻¹, and most of its motion is that of lines of higher frequency than the one at 971 cm⁻¹.", "The remaining notes are on the crystal's structure and ground state.", "The lowest calculated mixture of competing phases rests on the fitted energy of Cr, with which that metal's compounds are usually off by 0.1 eV for each of its atoms, and seldom by over 0.3. Alloys and other metal-rich compounds of Cr are left out in r²SCAN+U, and one of them might lower the mixture."]}, "run_times": {"this_property": ["r²SCAN+U finite-difference Γ-point phonons with their ground state (48 atoms, 50 k-points, spin-polarised): 85 min on 16 vCPUs (Intel Xeon).", "r²SCAN+U single point with Berry-phase polarisation, 49 runs (48 atoms, 4×4×4 k-mesh, spin-polarised): 37 s to 2.1 min each on 16 vCPUs (Intel Xeon), summing to 75 min.", "HSE06 single point (48 atoms, 2×2×2 k-mesh, spin-polarised): 9.3 min on 16 vCPUs (Intel Xeon).", "HSE06 DFPT permittivity and Born charges with their ground state (48 atoms, 2×2×2 k-mesh, further k-points of its own for the field's response, spin-polarised): 57 min on 32 vCPUs (Intel Xeon).", "Together these used 75 vCPU-hours."]}}